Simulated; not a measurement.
{"formula": "Cu2C4N2H3SCl", "space_group": "P-1", "property": "orbital make-up of the electronic states", "method": {"name": "r²SCAN+rVV10, with Löwdin's projections of the states", "program": "our DFT code", "known_error": "In our tests on 61 crystals, our DFT code and VASP agreed within 0.05 eV on a centre and 1 point on a share nine times in ten, but another choice of orbitals often changes a share by 10 to 60% of itself, and typically moves a centre by 0.1 eV, or by 0.3 for an early metal's d and 0.7 for a metal's p."}, "notes": ["Our DFT code projects the states on free atoms' orbitals, made orthogonal by Löwdin's method, and our own script averages over energy, so counts and shares are approximate.", "A shell's centre is the mean energy of the middle 80% of its filled states, over all its element's atoms, and its marks are the means around their 10% and 90% points. Its count includes its share of the bonds, so a formally empty shell has one too.", "What a shell has below the lowest energy that is counted, as in the 2s bands of N, O and F, is left out, so its count can be short.", "Energies are from the valence-band top, and states are counted down to −12 eV. A shell may have gaps between its marks, so its centre is a mean and needn't be a level. Weight in a distant band can pull a mark far out, and the centre too.", "The shares of the highest filled and the lowest empty state are means over any states that are degenerate with them. Those within 0.3 eV can differ, since a flatter band nearby can outweigh that state.", "The rest of the states lies in shells that aren't named, such as most elements' outer s, or in no orbital, as between the atoms. Most metals' empty p shells aren't projected on, so their neighbours' counts and shares take in part of that weight.", "The remaining notes are on the crystal's structure and ground state.", "r²SCAN binds monovalent Cu in halides too weakly against divalent Cu and the metal, by 0.3 to 0.5 eV for each Cu atom in our tests against measurement. So it makes the real CuCl, CuBr and CuI unstable, and halides with less Cu too stable.", "r²SCAN+rVV10 puts Cu's and Ag's filled d levels too high, so such a compound's gap is typically 0.6 to 1.1 eV too narrow, and can close."], "structure": {"cell": {"a": 3.779, "b": 8.018, "c": 10.191, "alpha": 96.66, "beta": 92.84, "gamma": 95.11}, "sites": [["Cu", "2i", 0.0455, 0.429, 0.3782], ["Cu", "2i", 0.3607, 0.8982, 0.6091], ["C", "2i", 0.0073, 0.2432, 0.9082], ["C", "2i", 0.0787, 0.6284, 0.1634], ["C", "2i", 0.1319, 0.2346, 0.6496], ["C", "2i", 0.1678, 0.112, 0.8422], ["N", "2i", 0.0144, 0.6308, 0.292], ["N", "2i", 0.2286, 0.1059, 0.7134], ["H", "2i", 0.0457, 0.7537, -0.0119], ["H", "2i", 0.2027, 0.5195, 0.1206], ["H", "2i", 0.2517, 0.007, 0.8903], ["S", "2i", 0.1914, 0.2217, 0.481], ["Cl", "2i", 0.4637, 0.7237, 0.7907]], "relaxed_in": "r²SCAN+rVV10", "starting_structure": "a measured one from the Crystallography Open Database"}, "values": {"filled_shells": {"Cu 3d": {"electrons_per_atom": 9.7, "centre_eV": -1.68, "lower_mark_eV": -3.5, "upper_mark_eV": -0.7}, "C 2p": {"electrons_per_atom": 2.3, "centre_eV": -6.69, "lower_mark_eV": -9.8, "upper_mark_eV": -3.1}, "N 2p": {"electrons_per_atom": 3.2, "centre_eV": -6.13, "lower_mark_eV": -9.4, "upper_mark_eV": -3.1}, "H 1s": {"electrons_per_atom": 0.6, "centre_eV": -7.43, "lower_mark_eV": -9.8, "upper_mark_eV": -4.8}, "S 3p": {"electrons_per_atom": 4.4, "centre_eV": -4.89, "lower_mark_eV": -8.0, "upper_mark_eV": -1.1}, "Cl 3p": {"electrons_per_atom": 5.7, "centre_eV": -3.14, "lower_mark_eV": -4.3, "upper_mark_eV": -1.1}}, "shares_within_0.3_eV_of_the_valence_band_top_percent": {"Cu 3d": 60, "S 3p": 15, "Cl 3p": 7, "N 2p": 6, "C 2p": 4, "the rest": 7}, "shares_within_0.3_eV_of_the_conduction_band_bottom_percent": {"C 2p": 60, "N 2p": 30, "Cu 3d": 3, "Cl 3p": 1, "the rest": 6}, "shares_of_the_highest_filled_state_percent": {"Cu 3d": 54, "S 3p": 19, "N 2p": 10, "Cl 3p": 6, "C 2p": 6, "the rest": 5}, "shares_of_the_lowest_empty_state_percent": {"C 2p": 63, "N 2p": 28, "Cu 3d": 1, "Cl 3p": 1, "the rest": 6}}, "ground_state": {"method": "r²SCAN+rVV10", "program": "our DFT code", "energy_above_hull_meV_per_atom": 231, "magnetic_order": "none"}, "run_times": {"this_property": ["Our DFT code, r²SCAN+rVV10 single point with density of states (26 atoms, 84 k-points, 630-point k-mesh for the density of states): 68 s on 16 vCPUs (AMD EPYC)."]}}